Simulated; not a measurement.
{"material": "amorphous Ti₀.₈Ga₀.₂O₁.₆₃N₀.₁₈ on GaN", "family": "amorphous insulators on GaN and silicon carbide", "design": {"channel": "GaN", "host": "Ti", "guest": "Ga", "share": 0.2, "nitrogen": 0.1}, "what": "one cell of amorphous Ti₀.₈Ga₀.₂O₁.₆₃N₀.₁₈", "formula": "Ga8Ti32N8O64", "method": "Quenched from the melt with the learned potential PET-MAD, which also gave the vibrations, and relaxed with its cell in r²SCAN (our DFT code). The gap with vibrations is from one snapshot, so its difference from the gap at rest is noisy. A gap is at Γ. It passes over one filled level for every 20 anions, and up to as many empty ones that are spread over fewer than ten atoms. The number of empty levels that are passed over is 1 in r²SCAN, 0 in HSE06, and in dielectric-dependent PBE0 0 at rest and 0 in the snapshot. So those four gaps may not all end on the same level. With no empty level passed over in each, and the same filled ones, the gaps would be 2.88, 3.96, 4.22 and 4.14 eV. Our DFT code is version 0.2.0, and VASP is version 6.6.1, in our patched build r10. PET-MAD gives forces in two ways, as the gradient of its energy and by a quicker direct prediction, which needn't agree with it. This cell was quenched with the gradient, and the glasses in the method's own check against measurements with the direct forces. The optical permittivity is from r²SCAN in VASP.", "check_against_measurements": {"summary": "Barriers for holes were compared with 18 photoemission values from three groups, mostly of simple oxides on GaN. A change of insulator within one group's values was 0.63 eV off, against 1.03 eV for predicting no change, but among the metal oxides alone it was hardly better than predicting no change. Barriers for electrons failed the same check (1.6 eV off, no better than no change), and oxynitrides, the interface's own dipole and the other properties are unchecked.", "properties": {"barrier for holes": {"bar": "missed, with an error in a change of 0.63 eV, where 0.5 was allowed and predicting no change gives 1.03", "least_change_taken_as_resolved": "0.65 eV"}}, "failed": {"barrier for electrons": "an error in a change of 1.63 eV, against a bar of 0.50 and 1.60 for predicting no change"}}, "known_limit": "Against 12 measured cases on GaN and SiC, ten of this method's conduction edges were within about 0.8 eV, as often high as low. MgO's was about 3 eV too low, and that of an oxide of Al and Ti 1.5 eV too high. So a change in the barrier for electrons between insulators was no better than predicting none.", "caveats": ["By our own rule, a cell is partly crystallised if its cations' strongest Bragg peak is over half a perfect crystal's. Glassy ones have 0.15 to 0.4 of it, and some lie between.", "The hybrid's gaps of these glasses can miss those of real films by about 2 eV either way. Silica's is 9.9 eV against a measured 8.9 (Afanas'ev and Stesmans, 2000), and MgO's barriers on GaN are 2.3 eV for holes and 0.1 for electrons, against a measured 1.2 and 2.8 (Supardan and colleagues, 2019)."], "quench_ps": 14.7, "partly_crystallised": false, "density_g_cm3": 3.806, "optical_permittivity_zz": 5.166, "gap_ev": {"r2scan": 2.943, "hse06": 3.96, "dielectric_dependent_pbe0": 4.221, "dielectric_dependent_pbe0_with_vibrations": 4.135}, "cations": {"Ga": {"anions_around": 4.25, "median_bond_angstrom": 1.867}, "Ti": {"anions_around": 5.312, "median_bond_angstrom": 1.932}}, "largest_force_left_ev_angstrom": 0.066, "structure_from_learned_potential": {"lattice_angstrom": [[11.222, 0.0, 0.0], [0.0, 11.222, 0.0], [0.0, 0.0, 11.222]], "sites_fractional": [["O", 0.9508, 0.6917, 0.0691], ["O", 0.5392, 0.7146, 0.056], ["O", 0.7702, 0.3074, 0.6297], ["Ti", 0.1263, 0.4995, 0.542], ["O", 0.5153, 0.4452, 0.0879], ["Ti", 0.0549, 0.1282, 0.4363], ["Ti", 0.128, 0.9134, 0.2012], ["O", 0.1387, 0.8321, 0.6699], ["Ti", 0.348, 0.0363, 0.4867], ["O", 0.2093, 0.3031, 0.1894], ["O", 0.6035, 0.4712, 0.8915], ["O", 0.6244, 0.231, 0.3956], ["N", 0.87, 0.6019, 0.2667], ["O", 0.1807, 0.7638, 0.9081], ["O", 0.366, 0.7032, 0.7204], ["Ti", 0.4512, 0.5978, 0.1195], ["Ti", 0.4742, 0.1412, 0.0454], ["Ti", 0.9074, 0.0785, 0.1983], ["O", 0.9882, 0.0784, 0.7485], ["Ti", 0.3207, 0.254, 0.3018], ["O", 0.8117, 0.5294, 0.77], ["Ga", 0.4327, 0.8557, 0.7356], ["Ti", 0.8521, 0.9074, 0.5122], ["Ti", 0.6842, 0.5958, 0.8196], ["O", 0.5013, 0.0147, 0.3887], ["O", 0.2569, 0.4017, 0.557], ["O", 0.3741, 0.9537, 0.6184], ["O", 0.9759, 0.4721, 0.9477], ["Ti", 0.4288, 0.4402, 0.9168], ["O", 0.2849, 0.9031, 0.1323], ["N", 0.5868, 0.5832, 0.297], ["O", 0.9723, 0.345, 0.1269], ["Ga", 0.611, 0.748, 0.3184], ["O", 0.38, 0.2888, 0.9574], ["N", 0.5078, 0.4281, 0.5393], ["O", 0.3422, 0.6053, 0.25], ["Ti", 0.0288, 0.0491, 0.9117], ["O", 0.4741, 0.8173, 0.2667], ["Ga", 0.4474, 0.5712, 0.6425], ["N", 0.771, 0.4535, 0.1273], ["O", 0.0959, 0.9366, 0.0278], ["Ga", 0.2037, 0.7044, 0.7516], ["N", 0.5947, 0.9159, 0.7219], ["O", 0.9371, 0.9155, 0.1664], ["O", 0.3992, 0.8727, 0.892], ["Ti", 0.4119, 0.9576, 0.2435], ["Ti", 0.6502, 0.7945, 0.6159], ["Ti", 0.6313, 0.3184, 0.5338], ["Ga", 0.1812, 0.6243, 0.2856], ["N", 0.9007, 0.1247, 0.027], ["O", 0.7555, 0.0614, 0.2461], ["O", 0.7173, 0.8054, 0.1985], ["Ti", 0.0156, 0.7732, 0.9412], ["O", 0.4033, 0.4512, 0.7537], ["Ti", 0.7399, 0.5052, 0.2864], ["Ti", 0.9412, 0.5285, 0.1255], ["O", 0.5482, 0.21, 0.6396], ["O", 0.5206, 0.9878, 0.1067], ["O", 0.3717, 0.2013, 0.4763], ["O", 0.2798, 0.9726, 0.3492], ["O", 0.9813, 0.6742, 0.8254], ["O", 0.7519, 0.0393, 0.4988], ["O", 0.962, 0.2206, 0.5496], ["O", 0.9607, 0.3206, 0.7865], ["Ti", 0.2658, 0.9184, 0.9583], ["Ga", 0.899, 0.3738, 0.5042], ["O", 0.3934, 0.3883, 0.3238], ["O", 0.3558, 0.5636, 0.9876], ["O", 0.8871, 0.8186, 0.3833], ["O", 0.1043, 0.7657, 0.2482], ["O", 0.5991, 0.6446, 0.685], ["Ti", 0.3788, 0.3114, 0.6096], ["O", 0.0999, 0.2131, 0.9368], ["Ga", 0.5955, 0.0882, 0.7382], ["O", 0.7622, 0.1015, 0.7872], ["Ti", 0.2559, 0.182, 0.878], ["O", 0.4242, 0.644, 0.4947], ["O", 0.1864, 0.0748, 0.5474], ["Ti", 0.0724, 0.3362, 0.2665], ["O", 0.1401, 0.5584, 0.7117], ["O", 0.1679, 0.6162, 0.4482], ["O", 0.7812, 0.2975, 0.9311], ["O", 0.0366, 0.4173, 0.4135], ["Ti", 0.8803, 0.7703, 0.2308], ["O", 0.1655, 0.2322, 0.3843], ["N", 0.804, 0.8303, 0.6574], ["Ti", 0.664, 0.3816, 0.0354], ["O", 0.5587, 0.1244, 0.8966], ["Ti", 0.7332, 0.1349, 0.9639], ["O", 0.0602, 0.0313, 0.2932], ["O", 0.7616, 0.4155, 0.4262], ["O", 0.9906, 0.9853, 0.5345], ["O", 0.928, 0.9031, 0.8784], ["O", 0.6592, 0.8164, 0.458], ["Ti", 0.6547, 0.0783, 0.3766], ["Ti", 0.9523, 0.3034, 0.9692], ["Ti", 0.7671, 0.8847, 0.8229], ["Ti", 0.8831, 0.2099, 0.7015], ["O", 0.0886, 0.5119, 0.2063], ["Ga", 0.6196, 0.8572, 0.0686], ["O", 0.4092, 0.152, 0.2051], ["O", 0.7261, 0.7416, 0.8859], ["O", 0.7115, 0.9564, 0.9708], ["O", 0.9659, 0.4817, 0.6108], ["O", 0.3301, 0.0791, 0.989], ["Ti", 0.4525, 0.5312, 0.3872], ["Ti", 0.9782, 0.5138, 0.7782], ["O", 0.6328, 0.2189, 0.0799], ["N", 0.1863, 0.0219, 0.8319], ["Ti", 0.1153, 0.9861, 0.6664], ["O", 0.9517, 0.2097, 0.3079], ["O", 0.3056, 0.2254, 0.7328]]}, "structure_after_r2scan": {"lattice_angstrom": [[11.319, -0.088, -0.018], [-0.088, 11.227, 0.073], [-0.018, 0.073, 11.074]], "sites_fractional": [["O", 0.95, 0.6919, 0.0701], ["O", 0.5397, 0.7152, 0.0539], ["O", 0.7695, 0.3063, 0.6311], ["Ti", 0.1286, 0.4996, 0.5428], ["O", 0.5179, 0.4463, 0.0882], ["Ti", 0.0524, 0.1293, 0.4351], ["Ti", 0.1326, 0.9142, 0.2053], ["O", 0.1367, 0.8322, 0.6679], ["Ti", 0.3441, 0.0354, 0.4873], ["O", 0.2113, 0.3077, 0.185], ["O", 0.6043, 0.4688, 0.8892], ["O", 0.6222, 0.2312, 0.3913], ["N", 0.8711, 0.5998, 0.2691], ["O", 0.1796, 0.7645, 0.9073], ["O", 0.3644, 0.7031, 0.7187], ["Ti", 0.4523, 0.5974, 0.119], ["Ti", 0.4718, 0.1433, 0.0435], ["Ti", 0.907, 0.0771, 0.1985], ["O", 0.9858, 0.0814, 0.7516], ["Ti", 0.3199, 0.2542, 0.2994], ["O", 0.8115, 0.528, 0.7683], ["Ga", 0.4332, 0.8544, 0.7381], ["Ti", 0.8467, 0.9093, 0.5103], ["Ti", 0.6874, 0.5946, 0.8195], ["O", 0.4976, 0.0159, 0.3887], ["O", 0.2599, 0.4051, 0.5546], ["O", 0.3778, 0.9577, 0.6219], ["O", 0.9749, 0.4738, 0.9483], ["Ti", 0.4307, 0.4383, 0.9188], ["O", 0.2857, 0.9016, 0.1326], ["N", 0.5874, 0.5838, 0.2964], ["O", 0.9719, 0.3475, 0.1284], ["Ga", 0.6096, 0.7479, 0.3207], ["O", 0.3831, 0.2861, 0.9601], ["N", 0.5096, 0.4261, 0.5394], ["O", 0.3433, 0.6033, 0.2505], ["Ti", 0.0272, 0.0495, 0.9157], ["O", 0.4744, 0.8162, 0.2685], ["Ga", 0.4474, 0.5716, 0.644], ["N", 0.7716, 0.4552, 0.1261], ["O", 0.097, 0.937, 0.0308], ["Ga", 0.2033, 0.7051, 0.75], ["N", 0.595, 0.9123, 0.7257], ["O", 0.9349, 0.9152, 0.1677], ["O", 0.3978, 0.8716, 0.895], ["Ti", 0.4117, 0.9559, 0.2442], ["Ti", 0.6492, 0.7946, 0.6173], ["Ti", 0.6317, 0.316, 0.5334], ["Ga", 0.1845, 0.6257, 0.2852], ["N", 0.9013, 0.1252, 0.0257], ["O", 0.7552, 0.0606, 0.2457], ["O", 0.7167, 0.804, 0.1992], ["Ti", 0.0154, 0.773, 0.9399], ["O", 0.404, 0.4506, 0.7544], ["Ti", 0.7399, 0.5058, 0.2857], ["Ti", 0.9423, 0.5281, 0.1258], ["O", 0.5484, 0.2072, 0.6375], ["O", 0.5201, 0.9888, 0.1088], ["O", 0.3697, 0.2004, 0.4751], ["O", 0.2765, 0.9692, 0.3476], ["O", 0.9804, 0.6758, 0.8221], ["O", 0.7479, 0.042, 0.5005], ["O", 0.9615, 0.224, 0.549], ["O", 0.9606, 0.3226, 0.7869], ["Ti", 0.2644, 0.9171, 0.958], ["Ga", 0.9009, 0.3757, 0.502], ["O", 0.3989, 0.3856, 0.3213], ["O", 0.3567, 0.5608, 0.9876], ["O", 0.886, 0.816, 0.3856], ["O", 0.1065, 0.7655, 0.2499], ["O", 0.5992, 0.6431, 0.686], ["Ti", 0.3797, 0.3121, 0.606], ["O", 0.1007, 0.2133, 0.9395], ["Ga", 0.5958, 0.0844, 0.7363], ["O", 0.7603, 0.1005, 0.7862], ["Ti", 0.2532, 0.1794, 0.8763], ["O", 0.4321, 0.6453, 0.4939], ["O", 0.1846, 0.0706, 0.5457], ["Ti", 0.0763, 0.3387, 0.2641], ["O", 0.1404, 0.5573, 0.7143], ["O", 0.1738, 0.6181, 0.4501], ["O", 0.7817, 0.2971, 0.9333], ["O", 0.04, 0.4176, 0.4131], ["Ti", 0.8783, 0.7715, 0.2304], ["O", 0.166, 0.2338, 0.3832], ["N", 0.8027, 0.8309, 0.658], ["Ti", 0.6644, 0.381, 0.0351], ["O", 0.5612, 0.1242, 0.8958], ["Ti", 0.7298, 0.1364, 0.9642], ["O", 0.0592, 0.0305, 0.295], ["O", 0.7631, 0.4119, 0.4245], ["O", 0.984, 0.9905, 0.5351], ["O", 0.9281, 0.9028, 0.8804], ["O", 0.6608, 0.8225, 0.4576], ["Ti", 0.6519, 0.0792, 0.3752], ["Ti", 0.9545, 0.3029, 0.968], ["Ti", 0.7674, 0.8845, 0.8265], ["Ti", 0.8821, 0.2097, 0.7012], ["O", 0.0917, 0.5143, 0.2048], ["Ga", 0.6164, 0.8595, 0.0711], ["O", 0.4044, 0.1503, 0.2031], ["O", 0.7296, 0.7395, 0.8878], ["O", 0.7118, 0.9566, 0.9731], ["O", 0.9664, 0.4845, 0.6083], ["O", 0.3307, 0.0773, 0.9848], ["Ti", 0.454, 0.5305, 0.3868], ["Ti", 0.9773, 0.5151, 0.7771], ["O", 0.6301, 0.2187, 0.0806], ["N", 0.1831, 0.0218, 0.8306], ["Ti", 0.1097, 0.9855, 0.667], ["O", 0.9535, 0.2083, 0.307], ["O", 0.3071, 0.2261, 0.7319]]}, "run_times": ["r²SCAN and HSE06 on the channel's crystal in our DFT code (4 atoms): 11 s on 16 vCPUs (Intel Xeon).", "melt and quench of the insulator on the channel with PET-MAD, 10 runs (289 atoms): 580 to 1,475 s each on 16 vCPUs (AMD EPYC, Intel Xeon).", "r²SCAN relaxation of the stack in our DFT code, 10 runs (379 atoms): 404 to 750 s each on 16 vCPUs (Intel Xeon).", "melt, quench and vibrations of the glass with PET-MAD, on its energy's gradient, 6 runs (112 atoms): 4,351 to 4,649 s each on 4 vCPUs (AMD EPYC).", "r²SCAN relaxation of the glass in our DFT code, 6 runs (112 atoms): 147 to 460 s each on 16 vCPUs (AMD EPYC, Intel Xeon).", "levels of the glass in our DFT code, once with HSE06 and twice with dielectric-dependent PBE0, 6 runs (112 atoms): 397 to 775 s each on 16 vCPUs (AMD EPYC, Intel Xeon).", "r²SCAN bands of the glass on 2×2×2 k-points in our DFT code (112 atoms): 45 s on 16 vCPUs (Intel Xeon)."]}